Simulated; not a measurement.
{"material": "TiPt₈ on AlP(001)", "family": "metallic compounds on III–V and II–VI semiconductors", "design": {"semiconductor": "AlP", "face": "(001)", "contact": "TiPt8"}, "name": "TiPt₈ on AlP(001)", "semiconductor": "AlP", "semiconductor_face": "(001)", "contact": "TiPt8", "contact_structure": "relaxed from COD 1522696", "contact_space_group": "I4/mmm", "spin": "none, so any magnetic order is left out", "terminating_element": null, "segregated_element": null, "method": "Periodic cells of alternating semiconductor and contact, each with two interfaces and its own orientation of the contact, which takes the strain. The learned potential PET-MAD chose each cell's endings and arrangement. Our DFT code then relaxed all but the semiconductor's middle in r²SCAN (PAW, 480 eV). A barrier joins r²SCAN's Fermi level to the bulk's HSE06 band edges through the electrostatic potential in that middle, with spin–orbit coupling in the valence edge. It and the interface energy are means of the cell's two interfaces. The interface energy is against the bulk semiconductor and the strained contact, whose strain energy is the learned potential's, at the chemical potentials given, which are in the middle of any range that is left free, and against the pure element for any added atoms. That with no reservoir has each cell at the potentials that favour it least, of those that the two crystals allow. A relaxation has settled once its forces are under 0.12 eV/Å and the next step promises under 0.03 eV, or once they are under 0.35 eV/Å and two steps have gained under 0.03 eV.", "check_against_measurements": {"summary": "This method failed its comparison with measurements on such contacts. Against 47 published barriers of cleanly laid contacts on III–V crystals, nearly all pure metals and two on an antimony-covered face, it was 0.30 eV off (root mean square), and 0.19 eV too low on average. The difference between two contacts on one crystal was 0.22 eV off, which is worse than the 0.17 eV of predicting none, though the difference between two semiconductors under one metal did beat that. These compounds, the ordered alloys and interface energies are unchecked. So these values are this method's, and aren't known to be a real contact's.", "properties": {}}, "notes": ["every interface is clean and at 0 K; the search lets the outer 3 to 4 Å of each crystal mix, which for a reactive metal can take up most or all of the contact, as that may be only 11 Å thick", "the search is short and can miss the lowest arrangement, and the barriers have no image lowering or band bending", "the k-mesh is shifted to leave out the zone's centre, so states at a band's very edge aren't sampled; a negative barrier means that the Fermi level lies in the band, and its size is rough", "VASP supplied the band edges' small steps from the k-mesh to the true extrema, and the spin–orbit shift"], "caution": "Some of these results are doubtful; see the notes after them.", "electron_barrier_eV": 0.95, "hole_barrier_eV": 1.31, "hse06_band_gap_eV": 2.26, "interface_energy_J_per_m2": -0.2, "interface_energy_with_no_reservoir_J_per_m2": 0.49, "values_are": "means over the cells", "cells_without_a_result": 0, "barrier_standard_error_eV": 0.08, "barrier_standard_error_is": "from the 0.14 eV by which such a contact's cells usually scatter", "chemical_potentials_against_the_elements_eV": {"Al": -0.75, "P": -0.75, "Ti": -2.2, "Pt": -0.28}, "cells": [{"contact_face": "(110)", "contact_strains_percent": [-1.0, -1.7], "area_angstrom2": 89.8, "formula": "Al61P54Pt99Ti12", "electron_barrier_eV": 0.98, "hole_barrier_eV": 1.28, "interface_energy_J_per_m2": -0.04, "k_mesh": [4, 2, 1], "largest_force_eV_per_angstrom": 0.058, "relaxation_settled": true, "thickest_mixed_layer_angstrom": 0.4, "contact_atoms": 111, "contact_atoms_over_3.6_angstrom_from_the_semiconductors": 84, "structure_from_the_learned_potential": {"lattice_angstrom": [[7.738, 0.0, 0.0], [0.0, 11.608, 0.0], [1.932, 5.77, 44.551]], "species": ["Ti", "Ti", "Pt", "Pt", "Pt", "Pt", "Pt", "Pt", "Pt", "Pt", "Ti", "Ti", "Pt", "Pt", "Pt", "Pt", "Pt", "Pt", "Pt", "Pt", "Pt", "Pt", "Pt", "Pt", "Al", "Al", "Al", "Al", "Al", "Al", "Al", "Pt", "P", "P", "P", "P", "P", "P", "Al", "Al", "Al", "Al", "Al", "Al", "P", "P", "P", "P", "P", "P", "Al", "Al", "Al", "Al", "Al", "Al", "P", "P", "P", "P", "P", "P", "Al", "Al", "Al", "Al", "Al", "Al", "P", "P", "P", "P", "P", "P", "Al", "Al", "Al", "Al", "Al", "Al", "P", "P", "P", "P", "P", "P", "Al", "Al", "Al", "Al", "Al", "Al", "P", "P", "P", "P", "P", "P", "Al", "Al", "Al", "Al", "Al", "Al", "P", "P", "P", "P", "P", "P", "Al", "Al", "Al", "Al", "Al", "Al", "P", "P", "P", "P", "P", "P", "Al", "Al", "Al", "Al", "Al", "Al", "P", "P", "P", "P", "P", "P", "Pt", "Pt", "Al", "Al", "Al", "Al", "Al", "Al", "Pt", "Pt", "Pt", "Pt", "Pt", "Pt", "Pt", "Pt", "Pt", "Pt", "Pt", "Pt", "Ti", "Ti", "Pt", "Pt", "Pt", "Pt", "Pt", "Pt", "Pt", "Pt", "Ti", "Ti", "Pt", "Pt", "Pt", "Pt", "Pt", "Pt", "Pt", "Pt", "Pt", "Pt", "Pt", "Pt", "Pt", "Pt", "Pt", "Pt", "Pt", "Pt", "Pt", "Pt", "Pt", "Pt", "Pt", "Pt", "Ti", "Ti", "Ti", "Ti", "Pt", "Pt", "Pt", "Pt", "Pt", "Pt", "Pt", "Pt", "Pt", "Pt", "Pt", "Pt", "Pt", "Pt", "Pt", "Pt", "Pt", "Pt", "Pt", "Pt", "Pt", "Pt", "Pt", "Pt", "Pt", "Pt", "Pt", "Pt", "Pt", "Pt", "Pt", "Pt"], "cartesian_positions_angstrom": [[7.738, 7.744, -15.656], [3.876, 7.744, -15.655], [7.735, 0.054, -15.619], [3.881, 0.053, -15.62], [1.938, 5.879, -15.605], [3.903, 3.818, -15.589], [7.715, 3.818, -15.589], [5.809, 5.914, -15.589], [1.939, 9.6, -15.593], [5.808, 9.567, -15.578], [5.808, 1.913, -15.575], [1.938, 1.937, -15.55], [3.849, 5.859, -13.636], [0.03, 5.858, -13.634], [7.73, 1.924, -13.63], [3.882, 1.924, -13.631], [0.011, 9.66, -13.637], [3.868, 9.658, -13.638], [1.938, 11.551, -13.542], [5.806, 11.557, -13.517], [1.939, 3.936, -13.517], [1.937, 7.75, -13.482], [5.807, 3.904, -13.41], [5.808, 7.813, -13.368], [5.806, 5.851, -11.948], [7.672, 11.618, -11.829], [3.944, 0.01, -11.828], [0.041, 3.786, -11.816], [3.838, 3.784, -11.815], [0.115, 7.852, -11.817], [3.76, 7.853, -11.818], [1.936, 1.859, -11.482], [3.863, 9.72, -10.31], [0.008, 9.719, -10.309], [7.706, 5.798, -10.309], [3.901, 5.798, -10.312], [7.609, 1.93, -10.246], [3.999, 1.931, -10.241], [5.805, 9.669, -8.959], [1.936, 9.719, -8.949], [1.934, 1.922, -8.908], [1.936, 5.821, -8.913], [5.803, 5.79, -8.836], [5.807, 1.904, -8.765], [1.936, 7.763, -7.569], [1.934, 3.876, -7.567], [5.804, 7.754, -7.538], [1.935, 0.01, -7.532], [5.805, 11.553, -7.497], [5.804, 3.868, -7.477], [3.858, -0.005, -6.15], [3.848, 3.872, -6.145], [3.866, 7.742, -6.166], [0.012, -0.005, -6.15], [0.022, 3.873, -6.145], [0.005, 7.742, -6.166], [3.869, 1.935, -4.788], [3.869, 5.804, -4.788], [3.869, 9.673, -4.788], [0.0, 1.935, -4.788], [0.0, 5.804, -4.788], [0.0, 9.673, -4.788], [5.804, 9.673, -3.42], [5.804, 1.935, -3.42], [5.804, 5.804, -3.42], [1.935, 9.673, -3.42], [1.935, 1.935, -3.42], [1.935, 5.804, -3.42], [5.804, 11.608, -2.052], [5.804, 3.869, -2.052], [5.804, 7.738, -2.052], [1.935, 11.608, -2.052], [1.935, 3.869, -2.052], [1.935, 7.738, -2.052], [0.0, 7.738, -0.684], [0.0, 0.0, -0.684], [0.0, 3.869, -0.684], [3.869, 7.738, -0.684], [3.869, 0.0, -0.684], [3.869, 3.869, -0.684], [0.0, 9.673, 0.684], [0.0, 1.935, 0.684], [0.0, 5.804, 0.684], [3.869, 9.673, 0.684], [3.869, 1.935, 0.684], [3.869, 5.804, 0.684], [1.935, 5.804, 2.052], [1.935, 9.673, 2.052], [1.935, 1.935, 2.052], [5.804, 5.804, 2.052], [5.804, 9.673, 2.052], [5.804, 1.935, 2.052], [1.935, 7.738, 3.42], [1.935, 11.608, 3.42], [1.935, 3.869, 3.42], [5.804, 7.738, 3.42], [5.804, 11.608, 3.42], [5.804, 3.869, 3.42], [3.869, 3.869, 4.788], [3.869, 7.738, 4.788], [3.869, 0.0, 4.788], [7.738, 3.869, 4.788], [7.738, 7.738, 4.788], [7.738, 0.0, 4.788], [3.873, 5.804, 6.161], [3.872, 9.673, 6.17], [3.872, 1.933, 6.16], [7.736, 5.808, 6.144], [7.733, 9.673, 6.179], [7.735, 1.93, 6.146], [1.924, 5.812, 7.509], [1.925, 1.923, 7.509], [5.814, 1.922, 7.523], [5.817, 5.815, 7.523], [1.939, 9.673, 7.543], [5.796, 9.674, 7.564], [1.878, 3.867, 8.86], [5.837, 3.868, 8.874], [1.923, 7.725, 8.906], [1.916, 0.011, 8.909], [5.818, 7.725, 8.934], [5.814, 0.012, 8.935], [3.848, 3.886, 10.107], [3.845, 0.143, 10.24], [3.853, 7.607, 10.24], [7.731, 3.853, 10.321], [0.016, 7.719, 10.327], [0.009, 0.012, 10.332], [4.163, 9.695, 11.524], [3.894, 2.112, 11.646], [0.101, 9.67, 11.656], [0.012, 5.778, 11.677], [3.893, 5.619, 11.69], [0.006, 1.934, 11.706], [3.782, 7.761, 12.804], [3.752, 11.603, 12.851], [1.934, 1.993, 13.162], [5.954, 9.638, 13.166], [5.816, 1.999, 13.168], [1.906, 5.748, 13.172], [5.855, 5.736, 13.173], [1.939, 9.655, 13.183], [5.858, 7.698, 14.829], [5.84, 11.606, 14.833], [1.951, 3.852, 14.854], [5.796, 3.852, 14.86], [1.893, 7.697, 14.881], [0.001, 1.945, 14.891], [3.89, 9.646, 14.905], [3.876, 5.781, 14.912], [1.896, 0.01, 14.916], [3.874, 1.918, 14.943], [0.006, 5.729, 14.947], [0.018, 9.672, 14.95], [3.874, 7.697, 16.872], [7.737, 7.703, 16.87], [7.729, 0.047, 16.891], [3.872, 3.774, 16.9], [3.885, 0.016, 16.912], [0.004, 3.765, 16.918], [5.798, 9.565, 16.926], [5.801, 5.842, 16.93], [1.943, 5.836, 16.939], [1.951, 9.572, 16.937], [5.804, 1.902, 16.953], [1.937, 1.899, 16.953], [3.87, 1.9, 18.859], [0.003, 1.903, 18.867], [5.805, 7.705, 18.87], [1.937, 7.706, 18.872], [5.81, 11.601, 18.9], [1.933, 11.599, 18.898], [0.001, 5.793, 18.902], [3.873, 5.793, 18.905], [5.805, 3.808, 18.909], [1.939, 3.81, 18.91], [0.001, 9.616, 18.896], [3.874, 9.615, 18.908], [5.807, 9.621, 20.949], [1.937, 9.621, 20.95], [0.003, 3.818, 20.955], [3.871, 3.817, 20.952], [5.806, 5.796, 20.951], [1.938, 5.797, 20.952], [0.002, 11.596, 20.948], [3.871, 11.597, 20.953], [5.805, 1.903, 20.984], [1.937, 1.903, 20.984], [0.002, 7.708, 20.982], [3.872, 7.71, 20.986], [0.002, 1.902, 22.928], [3.871, 1.901, 22.929], [1.936, 7.708, 22.931], [5.806, 7.708, 22.931], [5.806, 0.027, 22.932], [1.936, 0.027, 22.933], [0.002, 5.834, 22.937], [3.871, 5.835, 22.937], [5.805, 3.781, 22.933], [1.938, 3.781, 22.933], [0.002, 9.583, 22.936], [3.872, 9.584, 22.939], [5.804, 1.904, 24.878], [1.938, 1.904, 24.879], [0.002, 7.71, 24.886], [3.871, 7.71, 24.89], [0.002, 11.597, 24.913], [3.872, 11.594, 24.92], [1.937, 5.8, 24.919], [5.806, 5.8, 24.919], [0.002, 3.818, 24.915], [3.872, 3.819, 24.916], [1.938, 9.618, 24.923], [5.806, 9.618, 24.923], [0.003, 9.614, 26.964], [3.872, 9.616, 26.98], [1.937, 3.82, 26.967], [5.807, 3.82, 26.967], [0.002, 5.802, 26.959], [3.872, 5.804, 26.961], [1.932, 11.594, 26.969], [5.812, 11.594, 26.969], [0.002, 1.907, 26.985], [3.871, 1.902, 26.994], [1.94, 7.713, 27.013], [5.803, 7.713, 27.014]]}, "structure_relaxed_in_r2scan": {"lattice_angstrom": [[7.738, 0.0, 0.0], [0.0, 11.608, 0.0], [1.932, 5.776, 44.548]], "species": ["Ti", "Ti", "Pt", "Pt", "Pt", "Pt", "Pt", "Pt", "Pt", "Pt", "Ti", "Ti", "Pt", "Pt", "Pt", "Pt", "Pt", "Pt", "Pt", "Pt", "Pt", "Pt", "Pt", "Pt", "Al", "Al", "Al", "Al", "Al", "Al", "Al", "Pt", "P", "P", "P", "P", "P", "P", "Al", "Al", "Al", "Al", "Al", "Al", "P", "P", "P", "P", "P", "P", "Al", "Al", "Al", "Al", "Al", "Al", "P", "P", "P", "P", "P", "P", "Al", "Al", "Al", "Al", "Al", "Al", "P", "P", "P", "P", "P", "P", "Al", "Al", "Al", "Al", "Al", "Al", "P", "P", "P", "P", "P", "P", "Al", "Al", "Al", "Al", "Al", "Al", "P", "P", "P", "P", "P", "P", "Al", "Al", "Al", "Al", "Al", "Al", "P", "P", "P", "P", "P", "P", "Al", "Al", "Al", "Al", "Al", "Al", "P", "P", "P", "P", "P", "P", "Al", "Al", "Al", "Al", "Al", "Al", "P", "P", "P", "P", "P", "P", "Pt", "Pt", "Al", "Al", "Al", "Al", "Al", "Al", "Pt", "Pt", "Pt", "Pt", "Pt", "Pt", "Pt", "Pt", "Pt", "Pt", "Pt", "Pt", "Ti", "Ti", "Pt", "Pt", "Pt", "Pt", "Pt", "Pt", "Pt", "Pt", "Ti", "Ti", "Pt", "Pt", "Pt", "Pt", "Pt", "Pt", "Pt", "Pt", "Pt", "Pt", "Pt", "Pt", "Pt", "Pt", "Pt", "Pt", "Pt", "Pt", "Pt", "Pt", "Pt", "Pt", "Pt", "Pt", "Ti", "Ti", "Ti", "Ti", "Pt", "Pt", "Pt", "Pt", "Pt", "Pt", "Pt", "Pt", "Pt", "Pt", "Pt", "Pt", "Pt", "Pt", "Pt", "Pt", "Pt", "Pt", "Pt", "Pt", "Pt", "Pt", "Pt", "Pt", "Pt", "Pt", "Pt", "Pt", "Pt", "Pt", "Pt", "Pt"], "cartesian_positions_angstrom": [[7.743, 7.739, -15.672], [3.873, 7.739, -15.673], [7.734, 0.039, -15.614], [3.881, 0.039, -15.614], [1.939, 5.877, -15.601], [3.902, 3.816, -15.596], [7.713, 3.816, -15.596], [5.807, 5.912, -15.59], [1.938, 9.588, -15.602], [5.808, 9.55, -15.579], [5.807, 1.902, -15.567], [1.939, 1.934, -15.559], [3.862, 5.847, -13.674], [0.014, 5.847, -13.675], [7.732, 1.921, -13.641], [3.884, 1.921, -13.641], [0.014, 9.66, -13.682], [3.863, 9.659, -13.682], [1.939, 11.535, -13.567], [5.808, 11.55, -13.522], [1.938, 3.95, -13.539], [1.938, 7.742, -13.479], [5.808, 3.887, -13.419], [5.808, 7.82, -13.353], [5.807, 5.845, -11.966], [7.666, 11.639, -11.818], [3.949, 0.031, -11.818], [0.033, 3.758, -11.807], [3.843, 3.758, -11.807], [0.12, 7.851, -11.813], [3.756, 7.851, -11.813], [1.937, 1.871, -11.53], [3.863, 9.72, -10.32], [0.013, 9.72, -10.32], [7.71, 5.797, -10.317], [3.904, 5.797, -10.317], [7.624, 1.923, -10.221], [3.988, 1.924, -10.22], [5.806, 9.682, -8.97], [1.937, 9.721, -8.952], [1.937, 1.917, -8.92], [1.937, 5.811, -8.906], [5.806, 5.794, -8.833], [5.807, 1.916, -8.769], [1.936, 7.76, -7.576], [1.936, 3.873, -7.564], [5.805, 7.764, -7.548], [1.936, 0.004, -7.53], [5.805, 11.557, -7.502], [5.805, 3.876, -7.476], [3.862, -0.005, -6.159], [3.851, 3.872, -6.151], [3.866, 7.741, -6.174], [0.01, -0.005, -6.158], [0.021, 3.872, -6.151], [0.006, 7.741, -6.174], [3.869, 1.935, -4.788], [3.869, 5.804, -4.788], [3.869, 9.673, -4.788], [0.0, 1.935, -4.788], [0.0, 5.804, -4.788], [0.0, 9.673, -4.788], [5.804, 9.673, -3.42], [5.804, 1.935, -3.42], [5.804, 5.804, -3.42], [1.935, 9.673, -3.42], [1.935, 1.935, -3.42], [1.935, 5.804, -3.42], [5.804, 11.608, -2.052], [5.804, 3.869, -2.052], [5.804, 7.738, -2.052], [1.935, 11.608, -2.052], [1.935, 3.869, -2.052], [1.935, 7.738, -2.052], [0.0, 7.738, -0.684], [0.0, 0.0, -0.684], [0.0, 3.869, -0.684], [3.869, 7.738, -0.684], [3.869, 0.0, -0.684], [3.869, 3.869, -0.684], [0.0, 9.673, 0.684], [0.0, 1.935, 0.684], [0.0, 5.804, 0.684], [3.869, 9.673, 0.684], [3.869, 1.935, 0.684], [3.869, 5.804, 0.684], [1.935, 5.804, 2.052], [1.935, 9.673, 2.052], [1.935, 1.935, 2.052], [5.804, 5.804, 2.052], [5.804, 9.673, 2.052], [5.804, 1.935, 2.052], [1.935, 7.738, 3.42], [1.935, 11.608, 3.42], [1.935, 3.869, 3.42], [5.804, 7.738, 3.42], [5.804, 11.608, 3.42], [5.804, 3.869, 3.42], [3.869, 3.869, 4.788], [3.869, 7.738, 4.788], [3.869, 0.0, 4.788], [7.738, 3.869, 4.788], [7.738, 7.738, 4.788], [7.738, 0.0, 4.788], [3.874, 5.805, 6.16], [3.874, 9.672, 6.17], [3.874, 1.933, 6.157], [7.738, 5.807, 6.149], [7.734, 9.671, 6.178], [7.738, 1.933, 6.147], [1.93, 5.809, 7.517], [1.931, 1.927, 7.513], [5.813, 1.927, 7.526], [5.815, 5.81, 7.53], [1.942, 9.671, 7.547], [5.797, 9.671, 7.568], [1.888, 3.866, 8.868], [5.828, 3.868, 8.881], [1.926, 7.723, 8.912], [1.921, 0.012, 8.902], [5.817, 7.72, 8.936], [5.817, 0.016, 8.925], [3.848, 3.871, 10.145], [3.85, 0.145, 10.24], [3.853, 7.6, 10.254], [7.733, 3.856, 10.311], [0.016, 7.718, 10.325], [0.013, 0.017, 10.316], [4.235, 9.694, 11.494], [3.897, 2.082, 11.678], [0.105, 9.675, 11.638], [0.011, 5.778, 11.67], [3.891, 5.636, 11.707], [0.006, 1.938, 11.679], [3.763, 7.795, 12.826], [3.701, 11.55, 12.85], [1.903, 1.994, 13.165], [5.986, 9.621, 13.171], [5.846, 2.009, 13.171], [1.894, 5.761, 13.171], [5.864, 5.742, 13.168], [1.898, 9.639, 13.2], [5.862, 7.703, 14.836], [5.833, 11.606, 14.85], [1.936, 3.855, 14.871], [5.802, 3.861, 14.879], [1.878, 7.703, 14.896], [-0.006, 1.931, 14.947], [3.886, 9.676, 14.907], [3.872, 5.771, 14.906], [1.892, 0.01, 14.951], [3.867, 1.913, 14.907], [0.002, 5.733, 14.969], [0.012, 9.677, 14.984], [3.872, 7.695, 16.882], [7.736, 7.703, 16.881], [7.731, 0.034, 16.914], [3.873, 3.774, 16.887], [3.888, 0.015, 16.916], [0.001, 3.779, 16.923], [5.791, 9.561, 16.921], [5.794, 5.843, 16.916], [1.946, 5.832, 16.925], [1.956, 9.571, 16.937], [5.808, 1.903, 16.966], [1.933, 1.904, 16.971], [3.871, 1.906, 18.85], [0.001, 1.911, 18.874], [5.805, 7.701, 18.872], [1.937, 7.701, 18.872], [5.811, 11.598, 18.9], [1.933, 11.597, 18.9], [-0.001, 5.782, 18.897], [3.872, 5.785, 18.891], [5.8, 3.818, 18.908], [1.941, 3.819, 18.91], [-0.001, 9.62, 18.896], [3.874, 9.618, 18.906], [5.807, 9.626, 20.956], [1.936, 9.624, 20.954], [0.002, 3.819, 20.969], [3.871, 3.819, 20.962], [5.804, 5.793, 20.956], [1.938, 5.795, 20.955], [0.002, 11.6, 20.958], [3.87, 11.6, 20.951], [5.802, 1.904, 20.98], [1.941, 1.905, 20.979], [0.0, 7.706, 20.971], [3.871, 7.71, 20.976], [0.001, 1.902, 22.932], [3.871, 1.903, 22.934], [1.937, 7.712, 22.932], [5.805, 7.712, 22.932], [5.805, 0.033, 22.93], [1.936, 0.033, 22.93], [0.002, 5.843, 22.93], [3.871, 5.845, 22.928], [5.804, 3.777, 22.932], [1.938, 3.777, 22.932], [0.003, 9.577, 22.928], [3.87, 9.579, 22.929], [5.803, 1.902, 24.878], [1.938, 1.902, 24.878], [0.002, 7.711, 24.883], [3.871, 7.71, 24.886], [0.001, 11.593, 24.908], [3.871, 11.59, 24.91], [1.935, 5.799, 24.905], [5.807, 5.799, 24.905], [0.002, 3.824, 24.902], [3.871, 3.824, 24.903], [1.936, 9.62, 24.908], [5.807, 9.619, 24.908], [0.002, 9.608, 26.957], [3.871, 9.613, 26.969], [1.935, 3.832, 26.96], [5.807, 3.831, 26.959], [0.002, 5.804, 26.959], [3.871, 5.805, 26.951], [1.931, 11.582, 26.967], [5.811, 11.582, 26.967], [0.002, 1.906, 26.981], [3.871, 1.901, 26.991], [1.941, 7.709, 27.013], [5.801, 7.709, 27.013]]}}, {"contact_face": "(110)", "contact_strains_percent": [4.3, 3.6], "area_angstrom2": 74.9, "formula": "Al51P46Pt58Ti6", "electron_barrier_eV": 0.97, "hole_barrier_eV": 1.28, "interface_energy_J_per_m2": -0.21, "rough_electron_barriers_at_the_semiconductors_upper_and_lower_faces_from_the_field_in_its_middle_eV": [1.19, 0.76], "k_mesh": [4, 4, 1], "largest_force_eV_per_angstrom": 0.112, "relaxation_settled": true, "thickest_mixed_layer_angstrom": 3.4, "contact_atoms": 64, "contact_atoms_over_3.6_angstrom_from_the_semiconductors": 21, "structure_from_the_learned_potential": {"lattice_angstrom": [[3.869, 7.738, 0.0], [-7.738, 3.869, 0.0], [-1.516, 4.723, 39.262]], "species": ["Pt", "Pt", "Pt", "Pt", "Pt", "Pt", "Pt", "Pt", "Pt", "Al", "Al", "Al", "Al", "Al", "Pt", "Pt", "Pt", "Pt", "Pt", "Pt", "P", "P", "P", "P", "Pt", "P", "Pt", "Pt", "Pt", "Al", "Al", "Al", "Al", "Al", "P", "P", "P", "P", "P", "Al", "Al", "Al", "Al", "Al", "P", "P", "P", "P", "P", "Al", "Al", "Al", "Al", "Al", "P", "P", "P", "P", "P", "Al", "Al", "Al", "Al", "Al", "P", "P", "P", "P", "P", "Al", "Al", "Al", "Al", "Al", "P", "P", "P", "P", "P", "Al", "Al", "Al", "Al", "Al", "P", "P", "P", "P", "P", "Al", "Al", "Al", "Al", "Al", "P", "P", "P", "P", "P", "Al", "Al", "Al", "Al", "Al", "P", "P", "P", "P", "P", "Pt", "Al", "Pt", "Pt", "Al", "Pt", "P", "Al", "Pt", "Al", "Pt", "Pt", "Pt", "Pt", "Al", "Al", "Pt", "Pt", "Pt", "Pt", "Pt", "Ti", "Pt", "Ti", "Ti", "Pt", "Pt", "Pt", "Pt", "Pt", "Pt", "Pt", "Pt", "Pt", "Pt", "Pt", "Pt", "Pt", "Pt", "Pt", "Pt", "Pt", "Pt", "Ti", "Ti", "Ti", "Pt", "Pt", "Pt", "Pt", "Pt", "Pt"], "cartesian_positions_angstrom": [[-4.071, 3.106, -14.762], [-6.663, 4.419, -14.738], [-3.991, 9.557, -14.704], [-2.739, 5.664, -14.692], [-1.476, 1.814, -14.732], [-0.164, 4.345, -14.694], [-5.4, 7.003, -14.774], [1.051, 6.965, -14.662], [-1.495, 8.262, -14.52], [3.003, 7.574, -13.246], [-0.772, 6.161, -13.14], [0.521, 9.014, -13.146], [-2.012, 10.4, -13.082], [-3.58, 7.575, -13.105], [-4.809, 5.129, -12.843], [-2.328, 3.646, -12.664], [1.902, 5.196, -12.694], [0.262, 2.181, -12.584], [-2.542, 6.046, -11.257], [-2.227, 8.766, -11.148], [-0.778, 3.574, -10.994], [-4.452, 9.438, -10.883], [0.087, 8.102, -10.914], [-0.13, 0.28, -10.987], [0.056, 5.788, -10.672], [-4.68, 5.793, -10.683], [1.503, 3.556, -10.425], [-5.587, 3.635, -10.58], [-2.819, 3.3, -9.842], [-1.939, 1.106, -9.571], [1.821, 5.698, -8.921], [-1.123, 9.648, -8.975], [-1.664, 5.937, -8.899], [-5.905, 5.717, -8.645], [-2.043, 3.958, -7.642], [1.943, 3.852, -7.423], [-5.827, 3.738, -7.484], [-1.848, 7.846, -7.558], [1.968, 7.645, -7.555], [0.036, 7.737, -6.15], [-3.862, 3.894, -6.153], [-3.794, 7.754, -6.143], [-0.012, -0.021, -6.14], [-0.092, 3.852, -6.196], [0.0, 9.673, -4.788], [-3.869, 5.804, -4.788], [-3.869, 9.673, -4.788], [0.0, 1.935, -4.788], [0.0, 5.804, -4.788], [1.935, 5.804, -3.42], [-1.935, 1.935, -3.42], [-1.935, 5.804, -3.42], [-1.935, 9.673, -3.42], [-5.804, 5.804, -3.42], [1.935, 7.738, -2.052], [-1.935, 3.869, -2.052], [-1.935, 7.738, -2.052], [-5.804, 3.869, -2.052], [1.935, 3.869, -2.052], [-3.869, 7.738, -0.684], [0.0, 0.0, -0.684], [0.0, 3.869, -0.684], [0.0, 7.738, -0.684], [-3.869, 3.869, -0.684], [-3.869, 9.673, 0.684], [0.0, 1.935, 0.684], [0.0, 5.804, 0.684], [-3.869, 1.935, 0.684], [-3.869, 5.804, 0.684], [-1.935, 5.804, 2.052], [-1.935, 9.673, 2.052], [-5.804, 5.804, 2.052], [1.935, 5.804, 2.052], [-1.935, 1.935, 2.052], [-1.935, 7.738, 3.42], [-5.804, 3.869, 3.42], [1.935, 3.869, 3.42], [1.935, 7.738, 3.42], [-1.935, 3.869, 3.42], [0.0, 3.869, 4.788], [0.0, 7.738, 4.788], [-3.869, 3.869, 4.788], [-3.869, 7.738, 4.788], [0.0, 0.0, 4.788], [-0.016, 5.805, 6.145], [-3.867, 1.934, 6.159], [-3.859, 5.803, 6.158], [-3.868, 9.676, 6.155], [0.001, 1.93, 6.156], [1.918, 5.827, 7.505], [-5.796, 5.789, 7.524], [-1.934, 9.678, 7.539], [-1.93, 1.926, 7.541], [-1.931, 5.796, 7.551], [1.89, 3.884, 8.833], [-1.916, 7.742, 8.905], [1.943, 7.73, 8.911], [-1.949, 3.853, 8.924], [-5.777, 3.869, 8.926], [-3.924, 7.731, 10.176], [0.004, 3.837, 10.274], [-3.856, 11.584, 10.302], [0.012, 7.799, 10.326], [-3.854, 3.815, 10.355], [-4.078, 5.842, 11.559], [0.084, 5.809, 11.563], [-3.633, 9.583, 11.591], [-0.132, 1.925, 11.666], [-3.799, 1.917, 11.809], [2.088, 6.13, 12.687], [-5.988, 5.492, 13.02], [-1.802, 9.182, 13.089], [-1.894, 2.268, 13.136], [-2.728, 6.691, 13.27], [-0.574, 5.51, 13.8], [-4.204, 10.477, 14.423], [1.908, 4.474, 14.423], [-5.998, 3.626, 14.694], [-2.46, 4.289, 14.855], [0.061, 3.094, 15.0], [-3.759, 2.069, 15.042], [-4.61, 5.877, 15.041], [-3.468, 8.354, 15.151], [-0.943, 7.507, 15.176], [-1.374, 0.952, 15.221], [-2.698, 6.367, 16.843], [-6.934, 5.126, 16.841], [0.876, 7.736, 16.869], [-1.864, 2.847, 16.922], [-5.627, 7.861, 16.868], [-0.352, 5.163, 16.968], [-1.701, 9.26, 17.009], [-4.276, 10.398, 17.011], [-4.38, 3.961, 17.042], [-2.372, 4.63, 18.825], [1.521, 5.884, 18.701], [-6.258, 3.38, 18.804], [0.204, 3.3, 18.756], [-3.666, 8.474, 18.759], [-3.656, 2.086, 18.859], [-1.038, 7.137, 18.826], [-1.068, 0.721, 18.801], [-4.921, 5.87, 18.786], [-6.867, 5.237, 20.814], [-3.012, 6.52, 20.764], [0.897, 7.796, 20.74], [-1.727, 9.157, 20.752], [-1.721, 2.681, 20.798], [-5.591, 7.846, 20.755], [-0.395, 5.229, 20.749], [-4.3, 10.393, 20.764], [-4.305, 3.964, 20.818], [1.512, 5.918, 22.557], [-6.255, 3.265, 22.624], [-2.343, 4.627, 22.576], [0.2, 3.385, 22.621], [-3.654, 8.536, 22.609], [-3.675, 2.082, 22.652], [-1.05, 7.118, 22.569], [-1.024, 0.645, 22.646], [-4.916, 5.819, 22.659]]}, "structure_relaxed_in_r2scan": {"lattice_angstrom": [[3.869, 7.738, 0.0], [-7.738, 3.869, 0.0], [-1.508, 4.789, 39.19]], "species": ["Pt", "Pt", "Pt", "Pt", "Pt", "Pt", "Pt", "Pt", "Pt", "Al", "Al", "Al", "Al", "Al", "Pt", "Pt", "Pt", "Pt", "Pt", "Pt", "P", "P", "P", "P", "Pt", "P", "Pt", "Pt", "Pt", "Al", "Al", "Al", "Al", "Al", "P", "P", "P", "P", "P", "Al", "Al", "Al", "Al", "Al", "P", "P", "P", "P", "P", "Al", "Al", "Al", "Al", "Al", "P", "P", "P", "P", "P", "Al", "Al", "Al", "Al", "Al", "P", "P", "P", "P", "P", "Al", "Al", "Al", "Al", "Al", "P", "P", "P", "P", "P", "Al", "Al", "Al", "Al", "Al", "P", "P", "P", "P", "P", "Al", "Al", "Al", "Al", "Al", "P", "P", "P", "P", "P", "Al", "Al", "Al", "Al", "Al", "P", "P", "P", "P", "P", "Pt", "Al", "Pt", "Pt", "Al", "Pt", "P", "Al", "Pt", "Al", "Pt", "Pt", "Pt", "Pt", "Al", "Al", "Pt", "Pt", "Pt", "Pt", "Pt", "Ti", "Pt", "Ti", "Ti", "Pt", "Pt", "Pt", "Pt", "Pt", "Pt", "Pt", "Pt", "Pt", "Pt", "Pt", "Pt", "Pt", "Pt", "Pt", "Pt", "Pt", "Pt", "Ti", "Ti", "Ti", "Pt", "Pt", "Pt", "Pt", "Pt", "Pt"], "cartesian_positions_angstrom": [[-4.07, 3.044, -14.788], [-6.681, 4.361, -14.753], [-3.988, 9.471, -14.751], [-2.71, 5.602, -14.757], [-1.477, 1.753, -14.752], [-0.173, 4.273, -14.736], [-5.426, 6.961, -14.86], [1.025, 6.917, -14.709], [-1.504, 8.199, -14.528], [2.98, 7.476, -13.266], [-0.774, 6.084, -13.165], [0.523, 8.957, -13.172], [-2.056, 10.29, -13.134], [-3.581, 7.497, -13.154], [-4.765, 5.138, -12.96], [-2.329, 3.631, -12.717], [1.895, 5.152, -12.768], [0.289, 2.176, -12.634], [-2.59, 5.944, -11.258], [-2.279, 8.622, -11.096], [-0.806, 3.515, -11.02], [-4.537, 9.092, -10.868], [0.118, 8.122, -10.953], [-0.051, 0.347, -11.127], [0.048, 5.782, -10.701], [-4.743, 5.672, -10.73], [1.519, 3.5, -10.553], [-5.55, 3.516, -10.805], [-2.838, 3.173, -9.868], [-1.844, 1.029, -9.611], [1.767, 5.6, -8.88], [-1.223, 9.794, -8.932], [-1.673, 5.964, -8.93], [-5.899, 5.892, -8.596], [-2.06, 3.96, -7.698], [1.963, 3.901, -7.265], [-5.84, 3.858, -7.478], [-1.838, 7.889, -7.582], [1.993, 7.603, -7.578], [0.05, 7.738, -6.172], [-3.865, 3.901, -6.165], [-3.745, 7.759, -6.114], [-0.011, -0.016, -6.136], [-0.124, 3.851, -6.181], [0.0, 9.673, -4.788], [-3.869, 5.804, -4.788], [-3.869, 9.673, -4.788], [0.0, 1.935, -4.788], [0.0, 5.804, -4.788], [1.935, 5.804, -3.42], [-1.935, 1.935, -3.42], [-1.935, 5.804, -3.42], [-1.935, 9.673, -3.42], [-5.804, 5.804, -3.42], [1.935, 7.738, -2.052], [-1.935, 3.869, -2.052], [-1.935, 7.738, -2.052], [-5.804, 3.869, -2.052], [1.935, 3.869, -2.052], [-3.869, 7.738, -0.684], [0.0, 0.0, -0.684], [0.0, 3.869, -0.684], [0.0, 7.738, -0.684], [-3.869, 3.869, -0.684], [-3.869, 9.673, 0.684], [0.0, 1.935, 0.684], [0.0, 5.804, 0.684], [-3.869, 1.935, 0.684], [-3.869, 5.804, 0.684], [-1.935, 5.804, 2.052], [-1.935, 9.673, 2.052], [-5.804, 5.804, 2.052], [1.935, 5.804, 2.052], [-1.935, 1.935, 2.052], [-1.935, 7.738, 3.42], [-5.804, 3.869, 3.42], [1.935, 3.869, 3.42], [1.935, 7.738, 3.42], [-1.935, 3.869, 3.42], [0.0, 3.869, 4.788], [0.0, 7.738, 4.788], [-3.869, 3.869, 4.788], [-3.869, 7.738, 4.788], [0.0, 0.0, 4.788], [-0.016, 5.804, 6.15], [-3.864, 1.932, 6.17], [-3.855, 5.802, 6.164], [-3.862, 9.674, 6.159], [0.002, 1.93, 6.16], [1.921, 5.82, 7.504], [-5.794, 5.78, 7.527], [-1.933, 9.669, 7.55], [-1.924, 1.929, 7.551], [-1.927, 5.79, 7.56], [1.89, 3.878, 8.837], [-1.92, 7.733, 8.923], [1.953, 7.724, 8.908], [-1.939, 3.854, 8.946], [-5.77, 3.862, 8.936], [-3.939, 7.704, 10.189], [0.018, 3.814, 10.291], [-3.85, 11.572, 10.299], [0.027, 7.775, 10.309], [-3.848, 3.815, 10.367], [-4.105, 5.823, 11.59], [0.159, 5.799, 11.571], [-3.585, 9.563, 11.591], [-0.123, 1.904, 11.667], [-3.765, 1.891, 11.815], [2.134, 6.144, 12.686], [-6.016, 5.489, 13.063], [-1.764, 9.153, 13.09], [-1.895, 2.325, 13.123], [-2.807, 6.686, 13.336], [-0.623, 5.516, 13.786], [-4.213, 10.552, 14.456], [1.891, 4.51, 14.423], [-5.959, 3.584, 14.701], [-2.45, 4.314, 14.936], [0.078, 3.1, 15.019], [-3.736, 2.093, 15.071], [-4.674, 5.922, 15.086], [-3.493, 8.4, 15.182], [-0.964, 7.525, 15.147], [-1.396, 0.986, 15.205], [-2.741, 6.402, 16.86], [-6.908, 5.136, 16.824], [0.843, 7.768, 16.851], [-1.833, 2.816, 16.944], [-5.644, 7.898, 16.881], [-0.381, 5.185, 17.01], [-1.686, 9.235, 17.009], [-4.279, 10.437, 17.035], [-4.373, 3.949, 17.1], [-2.373, 4.637, 18.785], [1.513, 5.93, 18.651], [-6.267, 3.39, 18.773], [0.197, 3.318, 18.74], [-3.678, 8.499, 18.735], [-3.654, 2.099, 18.859], [-1.047, 7.137, 18.812], [-1.072, 0.729, 18.756], [-4.923, 5.893, 18.745], [-6.854, 5.244, 20.756], [-3.02, 6.529, 20.71], [0.897, 7.801, 20.688], [-1.726, 9.183, 20.689], [-1.716, 2.692, 20.754], [-5.6, 7.866, 20.704], [-0.392, 5.219, 20.696], [-4.312, 10.403, 20.714], [-4.302, 3.984, 20.77], [1.506, 5.926, 22.452], [-6.251, 3.276, 22.494], [-2.332, 4.646, 22.466], [0.205, 3.391, 22.55], [-3.64, 8.537, 22.516], [-3.681, 2.096, 22.553], [-1.053, 7.111, 22.47], [-1.013, 0.651, 22.561], [-4.913, 5.843, 22.575]]}}, {"contact_face": "(101)", "contact_strains_percent": [3.6, -6.2], "area_angstrom2": 74.9, "formula": "Al47P40Pt57Ti6", "electron_barrier_eV": 0.9, "hole_barrier_eV": 1.36, "interface_energy_J_per_m2": -0.34, "k_mesh": [4, 4, 1], "largest_force_eV_per_angstrom": 0.088, "relaxation_settled": true, "thickest_mixed_layer_angstrom": 3.0, "contact_atoms": 63, "contact_atoms_over_3.6_angstrom_from_the_semiconductors": 25, "structure_from_the_learned_potential": {"lattice_angstrom": [[3.869, 7.738, 0.0], [-7.738, 3.869, 0.0], [2.193, 3.517, 36.097]], "species": ["Ti", "Ti", "Pt", "Pt", "Pt", "Pt", "Al", "Pt", "Al", "Pt", "Pt", "Pt", "Al", "Al", "Al", "Pt", "Pt", "Pt", "P", "P", "Pt", "P", "Pt", "P", "P", "Al", "Al", "Al", "Al", "Al", "P", "P", "P", "P", "P", "Al", "Al", "Al", "Al", "Al", "P", "P", "P", "P", "P", "Al", "Al", "Al", "Al", "Al", "P", "P", "P", "P", "P", "Al", "Al", "Al", "Al", "Al", "P", "P", "P", "P", "P", "Al", "Al", "Al", "Al", "Al", "P", "P", "P", "P", "P", "Al", "Al", "Al", "Al", "Al", "P", "P", "P", "P", "P", "Al", "Al", "Al", "Al", "Al", "P", "P", "P", "P", "P", "Al", "Pt", "Pt", "Al", "Al", "Al", "Pt", "Pt", "Al", "Al", "Pt", "Pt", "Pt", "Pt", "Pt", "Pt", "Pt", "Pt", "Al", "Pt", "Pt", "Pt", "Pt", "Ti", "Ti", "Pt", "Pt", "Pt", "Pt", "Pt", "Pt", "Pt", "Pt", "Pt", "Pt", "Pt", "Pt", "Ti", "Ti", "Pt", "Pt", "Pt", "Pt", "Pt", "Pt", "Pt", "Pt", "Pt", "Pt", "Pt", "Pt", "Pt", "Pt", "Pt", "Pt"], "cartesian_positions_angstrom": [[-3.096, 9.331, -14.672], [-1.175, 3.572, -14.581], [-4.331, 6.798, -14.337], [-5.744, 4.076, -14.322], [1.51, 8.789, -14.311], [0.071, 5.937, -14.226], [-2.03, 6.89, -13.317], [2.664, 6.521, -13.271], [1.627, 4.135, -13.084], [0.16, 1.891, -13.046], [-1.013, 9.322, -13.03], [-3.342, 4.566, -12.8], [0.584, 7.36, -12.277], [-2.902, 11.031, -12.201], [-2.226, 2.355, -12.185], [-3.769, 8.313, -12.035], [-0.511, 4.439, -11.845], [-5.485, 5.814, -11.318], [-4.523, 3.158, -11.252], [-3.253, 6.225, -10.997], [2.889, 8.164, -10.937], [0.057, 2.554, -10.543], [0.104, 8.912, -10.377], [-3.858, 9.802, -10.192], [0.054, 6.258, -10.157], [-1.914, 5.876, -8.981], [-5.87, 5.88, -8.931], [-1.832, 9.616, -8.942], [1.965, 5.901, -8.851], [-1.977, 1.738, -8.88], [-1.944, 3.849, -7.68], [-5.778, 3.892, -7.612], [-5.804, 7.766, -7.541], [-1.993, 7.727, -7.489], [1.977, 7.718, -7.35], [-0.032, 7.734, -6.125], [-3.844, 3.878, -6.206], [-3.898, 7.737, -6.131], [0.081, -0.0, -6.123], [-0.034, 3.87, -6.196], [0.0, 9.673, -4.788], [-3.869, 5.804, -4.788], [-3.869, 9.673, -4.788], [0.0, 1.935, -4.788], [0.0, 5.804, -4.788], [1.935, 5.804, -3.42], [-1.935, 1.935, -3.42], [-1.935, 5.804, -3.42], [-1.935, 9.673, -3.42], [-5.804, 5.804, -3.42], [1.935, 7.738, -2.052], [-1.935, 3.869, -2.052], [-1.935, 7.738, -2.052], [-5.804, 3.869, -2.052], [1.935, 3.869, -2.052], [-3.869, 7.738, -0.684], [0.0, 0.0, -0.684], [0.0, 3.869, -0.684], [0.0, 7.738, -0.684], [-3.869, 3.869, -0.684], [-3.869, 9.673, 0.684], [0.0, 1.935, 0.684], [0.0, 5.804, 0.684], [-3.869, 1.935, 0.684], [-3.869, 5.804, 0.684], [-1.935, 5.804, 2.052], [-1.935, 9.673, 2.052], [-5.804, 5.804, 2.052], [1.935, 5.804, 2.052], [-1.935, 1.935, 2.052], [-1.935, 7.738, 3.42], [-5.804, 3.869, 3.42], [1.935, 3.869, 3.42], [1.935, 7.738, 3.42], [-1.935, 3.869, 3.42], [0.0, 3.869, 4.788], [0.0, 7.738, 4.788], [-3.869, 3.869, 4.788], [-3.869, 7.738, 4.788], [0.0, 0.0, 4.788], [0.024, 5.814, 6.191], [-3.84, 1.92, 6.152], [-3.87, 5.804, 6.125], [-3.92, 9.672, 6.173], [-0.008, 1.944, 6.171], [-1.956, 5.816, 7.487], [-1.942, 9.612, 7.466], [-5.784, 5.832, 7.494], [-1.924, 1.869, 7.568], [1.924, 5.884, 7.666], [-5.823, 3.834, 8.742], [-1.891, 3.868, 8.85], [-5.619, 7.734, 8.918], [-1.964, 7.711, 8.941], [1.798, 7.809, 9.082], [-3.964, 3.603, 10.113], [0.136, 4.09, 10.167], [-3.773, 8.331, 10.238], [-0.121, 8.097, 10.594], [-3.076, 10.789, 10.68], [-1.833, 5.444, 10.772], [-5.554, 6.347, 10.992], [2.439, 7.766, 11.344], [-0.259, 2.228, 11.646], [1.451, 5.352, 11.853], [-1.017, 9.944, 11.958], [-2.143, 7.423, 12.15], [-3.69, 4.738, 12.218], [-3.857, 9.524, 12.801], [-6.429, 4.575, 12.844], [-0.873, 4.572, 12.934], [-2.253, 2.164, 13.057], [0.408, 7.299, 13.15], [-4.607, 7.122, 13.113], [1.544, 5.017, 14.301], [2.868, 7.807, 14.3], [-4.382, 3.228, 14.464], [-2.91, 5.94, 14.497], [-1.718, 8.47, 14.518], [0.199, 2.55, 14.518], [-3.823, 9.478, 15.559], [-1.872, 3.643, 15.526], [-0.533, 6.308, 15.582], [-6.423, 4.33, 15.635], [-5.156, 6.807, 15.583], [0.66, 8.777, 15.591], [-2.668, 7.372, 16.829], [-0.759, 1.539, 16.817], [-1.442, 9.83, 16.839], [0.49, 4.014, 16.791], [1.796, 6.676, 16.868], [-4.018, 4.742, 16.868], [-0.335, 7.702, 18.023], [-6.141, 5.798, 18.067], [-1.58, 5.198, 18.024], [-3.539, 10.998, 18.081], [-2.927, 2.52, 18.047], [-4.873, 8.329, 18.044], [-2.432, 8.778, 19.248], [-0.516, 2.978, 19.22], [0.757, 5.639, 19.268], [-5.014, 3.691, 19.249], [-3.742, 6.175, 19.255], [2.007, 8.107, 19.275], [-1.335, 6.678, 20.613], [-7.15, 4.709, 20.498], [-0.08, 9.154, 20.518], [-5.872, 7.251, 20.443], [-4.583, 9.869, 20.548], [-2.633, 3.996, 20.576]]}, "structure_relaxed_in_r2scan": {"lattice_angstrom": [[3.869, 7.738, 0.0], [-7.738, 3.869, 0.0], [2.113, 3.489, 36.139]], "species": ["Ti", "Ti", "Pt", "Pt", "Pt", "Pt", "Al", "Pt", "Al", "Pt", "Pt", "Pt", "Al", "Al", "Al", "Pt", "Pt", "Pt", "P", "P", "Pt", "P", "Pt", "P", "P", "Al", "Al", "Al", "Al", "Al", "P", "P", "P", "P", "P", "Al", "Al", "Al", "Al", "Al", "P", "P", "P", "P", "P", "Al", "Al", "Al", "Al", "Al", "P", "P", "P", "P", "P", "Al", "Al", "Al", "Al", "Al", "P", "P", "P", "P", "P", "Al", "Al", "Al", "Al", "Al", "P", "P", "P", "P", "P", "Al", "Al", "Al", "Al", "Al", "P", "P", "P", "P", "P", "Al", "Al", "Al", "Al", "Al", "P", "P", "P", "P", "P", "Al", "Pt", "Pt", "Al", "Al", "Al", "Pt", "Pt", "Al", "Al", "Pt", "Pt", "Pt", "Pt", "Pt", "Pt", "Pt", "Pt", "Al", "Pt", "Pt", "Pt", "Pt", "Ti", "Ti", "Pt", "Pt", "Pt", "Pt", "Pt", "Pt", "Pt", "Pt", "Pt", "Pt", "Pt", "Pt", "Ti", "Ti", "Pt", "Pt", "Pt", "Pt", "Pt", "Pt", "Pt", "Pt", "Pt", "Pt", "Pt", "Pt", "Pt", "Pt", "Pt", "Pt"], "cartesian_positions_angstrom": [[-3.043, 9.345, -14.752], [-1.074, 3.57, -14.667], [-4.281, 6.816, -14.426], [-5.667, 4.112, -14.393], [1.549, 8.78, -14.39], [0.091, 5.97, -14.254], [-2.001, 6.984, -13.387], [2.683, 6.541, -13.347], [1.672, 4.174, -13.199], [0.355, 1.972, -13.14], [-0.898, 9.356, -13.12], [-3.226, 4.641, -12.935], [0.659, 7.387, -12.265], [-2.867, 10.873, -12.362], [-2.053, 2.36, -12.289], [-3.805, 8.29, -12.061], [-0.407, 4.404, -11.85], [-5.663, 5.164, -10.994], [-4.361, 3.223, -11.419], [-3.529, 6.181, -11.036], [3.099, 8.228, -11.027], [0.107, 2.603, -10.456], [0.173, 9.028, -10.427], [-3.886, 9.781, -10.208], [0.002, 6.247, -10.207], [-2.007, 5.885, -9.078], [-5.954, 5.814, -8.715], [-1.828, 9.606, -8.963], [1.924, 5.875, -8.888], [-1.904, 1.796, -8.902], [-1.965, 3.886, -7.685], [-5.798, 3.81, -7.518], [-5.819, 7.788, -7.508], [-2.001, 7.708, -7.534], [1.969, 7.72, -7.408], [-0.036, 7.73, -6.16], [-3.837, 3.875, -6.184], [-3.883, 7.744, -6.136], [0.033, -0.014, -6.111], [-0.065, 3.882, -6.191], [0.0, 9.673, -4.788], [-3.869, 5.804, -4.788], [-3.869, 9.673, -4.788], [0.0, 1.935, -4.788], [0.0, 5.804, -4.788], [1.935, 5.804, -3.42], [-1.935, 1.935, -3.42], [-1.935, 5.804, -3.42], [-1.935, 9.673, -3.42], [-5.804, 5.804, -3.42], [1.935, 7.738, -2.052], [-1.935, 3.869, -2.052], [-1.935, 7.738, -2.052], [-5.804, 3.869, -2.052], [1.935, 3.869, -2.052], [-3.869, 7.738, -0.684], [0.0, 0.0, -0.684], [0.0, 3.869, -0.684], [0.0, 7.738, -0.684], [-3.869, 3.869, -0.684], [-3.869, 9.673, 0.684], [0.0, 1.935, 0.684], [0.0, 5.804, 0.684], [-3.869, 1.935, 0.684], [-3.869, 5.804, 0.684], [-1.935, 5.804, 2.052], [-1.935, 9.673, 2.052], [-5.804, 5.804, 2.052], [1.935, 5.804, 2.052], [-1.935, 1.935, 2.052], [-1.935, 7.738, 3.42], [-5.804, 3.869, 3.42], [1.935, 3.869, 3.42], [1.935, 7.738, 3.42], [-1.935, 3.869, 3.42], [0.0, 3.869, 4.788], [0.0, 7.738, 4.788], [-3.869, 3.869, 4.788], [-3.869, 7.738, 4.788], [0.0, 0.0, 4.788], [0.026, 5.816, 6.189], [-3.82, 1.925, 6.152], [-3.866, 5.802, 6.119], [-3.915, 9.675, 6.169], [-0.018, 1.943, 6.168], [-1.956, 5.865, 7.487], [-1.926, 9.63, 7.445], [-5.792, 5.813, 7.466], [-1.913, 1.89, 7.599], [1.927, 5.886, 7.655], [-5.803, 3.84, 8.728], [-1.892, 3.929, 8.859], [-5.64, 7.698, 8.887], [-1.976, 7.764, 8.929], [1.76, 7.801, 9.093], [-3.958, 3.61, 10.115], [0.14, 4.049, 10.143], [-3.831, 8.335, 10.2], [-0.144, 8.094, 10.604], [-3.049, 10.757, 10.66], [-1.808, 5.396, 10.916], [-5.573, 6.337, 11.032], [2.47, 7.756, 11.322], [-0.268, 2.237, 11.714], [1.467, 5.32, 11.874], [-0.99, 9.946, 11.971], [-2.186, 7.457, 12.17], [-3.722, 4.707, 12.258], [-3.856, 9.55, 12.787], [-6.484, 4.487, 12.819], [-0.847, 4.476, 12.992], [-2.303, 2.097, 13.054], [0.395, 7.252, 13.115], [-4.622, 7.132, 13.133], [1.543, 5.002, 14.318], [2.839, 7.785, 14.316], [-4.396, 3.229, 14.478], [-2.919, 5.933, 14.495], [-1.713, 8.463, 14.544], [0.198, 2.493, 14.559], [-3.822, 9.463, 15.523], [-1.864, 3.618, 15.488], [-0.528, 6.317, 15.589], [-6.438, 4.313, 15.646], [-5.166, 6.781, 15.59], [0.646, 8.773, 15.593], [-2.672, 7.377, 16.822], [-0.77, 1.527, 16.84], [-1.454, 9.825, 16.848], [0.478, 4.002, 16.78], [1.79, 6.671, 16.886], [-4.004, 4.745, 16.852], [-0.335, 7.705, 17.992], [-6.146, 5.802, 18.042], [-1.585, 5.207, 18.015], [-3.558, 10.982, 18.073], [-2.933, 2.53, 18.051], [-4.885, 8.317, 18.028], [-2.44, 8.763, 19.236], [-0.509, 2.987, 19.209], [0.733, 5.642, 19.252], [-5.037, 3.7, 19.214], [-3.745, 6.172, 19.251], [2.0, 8.126, 19.278], [-1.332, 6.674, 20.632], [-7.171, 4.71, 20.484], [-0.099, 9.132, 20.494], [-5.879, 7.244, 20.436], [-4.589, 9.868, 20.495], [-2.675, 3.968, 20.554]]}}], "notes_on_the_results": {"notes": ["in 2 of its 3 cells the two crystals have mixed, so the interface isn't abrupt: the barrier there is that of the mixed layer found, and not of the contact's own crystal and face, and the interface energy includes the heat of that reaction, as far as this thin cell and short search let it go", "the search could add or remove atoms at the chemical potentials given, as if from a reservoir, and the interface energy includes what that gained; had the two crystals been their only source, with pure elements left over, the same cells would give 0.49 J/m², or less if those elements reacted in turn"]}, "run_times": ["structure search with the learned potential PET-MAD, 3 runs (150 to 226 atoms): 785 to 1,105 s each on 16 vCPUs (AMD EPYC).", "r²SCAN relaxation in our DFT code, 3 runs (150 to 226 atoms): 215 to 274 s each on 16 vCPUs (AMD EPYC, Intel Xeon).", "r²SCAN single point in our DFT code (226 atoms): 633 s on 60 vCPUs (Intel Xeon).", "r²SCAN single point in our DFT code, 2 runs (150 to 161 atoms): 174 to 193 s each on 16 vCPUs (AMD EPYC)."]}